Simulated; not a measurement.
{"formula": "TlNp2F8", "space_group": "C2/m", "property": "relaxed structure and formation energy", "method": {"name": "r²SCAN+U (U = 1 eV on Np)", "program": "dft", "known_error": "On 18 oxides and halides of Np and Pu in our tests, each left out of the fit of its elements' energies, it missed measured formation enthalpies by 0.04 eV per atom on average, but, partly against estimated enthalpies, it put some halides 0.05 to 0.27 too low."}, "notes": ["A learned potential took the relaxation's first steps, and DFT finished it. No distortion of lower symmetry was looked for, except any that an order of spins or orbitals brings, so the crystal may be unstable against one.", "The values with spin–orbit coupling rest on a further run, with no atom moved and the spins started along c. All the others leave it out.", "The hull is built from a list of measured and predicted phases of these elements, in the same method. Most of those were relaxed by a learned potential and then loosely by DFT, which in a few left the potential's cell as it was.", "The energies of the metals with a U, and of O₂, F₂ and Cl₂, each have a shift that is fitted to measured formation enthalpies.", "In our tests on halides, partly against estimated enthalpies, the method favoured trivalent Np too much, by up to 0.25 eV per atom, which bears on the energy above the hull.", "The states at the Fermi level are averaged over about 0.1 eV.", "A label such as F1 counts that element's sites, in the structure's order.", "The formation energy is relative to hcp Tl, Np's fitted energy and F₂'s fitted energy.", "Our list of phases has no other structure of this formula, so none was compared.", "The moments on neptunium are the spins alone, without the orbital moment, which opposes the spin and is usually as large or larger. The real moments on neptunium, and their order, may be quite different, or they may vanish.", "Neptunium has no stable isotope, so this crystal is radioactive.", "The formation energy isn't corrected for spin–orbit coupling.", "r²SCAN+U can choose the wrong magnetic order, or give one to a crystal that really has none."], "caution": "Some of these results are doubtful; see the notes after them.", "values": {"formation_energy_eV_per_atom": -3.684, "energy_above_hull_meV_per_atom": 30, "band_gap_eV": 0.0, "states_at_fermi_level_per_eV_per_atom": 0.76, "unenhanced_sommerfeld_coefficient_mJ_per_K2_per_mol_of_atoms": 1.8, "density_g_per_cm3": 7.89, "volume_Å3_per_atom": 15.9, "magnetic_order": "antiferromagnetic", "kind_of_order_is_decided_in_this_method": false, "net_moment_μB_per_formula_unit": 0.0, "band_gap_with_spin_orbit_eV": 0.0, "states_at_fermi_level_with_spin_orbit_per_eV_per_atom": 0.8, "dimensions_of_bonding": 3, "is_polar": false, "nearest_neighbours_Å": {"Np–F": 2.32, "Tl–F": 2.9}, "neighbours": {"Tl": "12 F at 2.90 to 3.15 Å [TlF₁₂ cuboctahedron]", "Np": "8 F (2 at 2.32, 4 at 2.33 and 2 at 2.38 Å)", "F1": "2 Np at 2.33 Å (147° apart) and 1 Tl at 2.91 Å", "F2": "2 Np at 2.33 Å (113° apart) and 1 Tl at 2.90 Å", "F3": "2 Np at 2.32 and 2.38 Å (114° apart) and 2 Tl at 3.00 and 3.15 Å"}, "shortest_distances_of_other_pairs_Å": {"Np–Np": 3.89}, "lowest_mixture_of_other_formulas": [{"formula": "TlNpF5", "space_group": "P2_1/c", "share_of_atoms": 0.636, "formation_energy_eV_per_atom": -3.431, "structure_is_by_analogy": true}, {"formula": "NpF3", "space_group": "P6_3cm", "share_of_atoms": 0.364, "formation_energy_eV_per_atom": -4.209, "structure_is_by_analogy": true}], "energy_above_that_mixture_meV_per_atom": 30}, "structure": {"cell": {"a": 7.199, "b": 11.028, "c": 4.465, "beta": 99.32}, "sites": [["Tl", "2a", 0, 0, 0], ["Np", "4h", 0, 0.3235, 0.5], ["F", "4g", 0, 0.2643, 0], ["F", "4i", 0.4, 0, 0.2345], ["F", "8j", 0.1912, 0.1465, 0.5722]], "relaxed_in": "r²SCAN+U (U = 1 eV on Np)", "before_relaxation": {"source": "a calculated one from the Alexandria database", "space_group": "C2/m", "cell": {"a": 7.233, "b": 11.2, "c": 4.513, "beta": 98.31}, "sites": [["Tl", "2a", 0, 0, 0], ["Np", "4h", 0, 0.3246, 0.5], ["F", "4g", 0, 0.2755, 0], ["F", "4i", 0.4005, 0, 0.243], ["F", "8j", 0.1891, 0.1489, 0.5671]]}}, "notes_on_the_results": {"notes": ["Through its 12 F, Tl shares faces with 2 Tl and 4 Np, edges with 4 Np, and corners with 4 Np. Through its 8 F, Np shares faces with 2 Tl, edges with 2 Tl and 3 Np, and corners with 2 Tl and 2 Np.", "The magnetic order is undecided, since the lowest states are too close to rank with confidence.", "An order of the f orbitals strains the crystal by up to 0.9% and shifts atoms by up to 0.07 Å, which is averaged out in the structure that is given. Before that averaging, Np has 8 F at 2.30 to 2.39 Å.", "Occupations of the f shells' natural orbitals, out of 1 for each spin, with U = 1 eV on Np: Np, majority 1.00 × 2, 0.99, 0.53, 0.07, 0.04, 0.03 and minority 0.06, 0.03 × 3, 0.02 × 3. These 5f orbitals are found without spin–orbit coupling, which would mix them, so the real states are combinations of them.", "The electrons with a U may settle in several states, and this is the lowest that a search found in this cell. The orbitals with a U have less symmetry than the starting structure, and the atoms were free to follow.", "Any gap is under 0.05 eV. Its Fermi level lies less than 0.1 eV above a gap of about 1.0 eV, with 2 electrons between them for every 22 atoms, and about 0.1 eV below a gap of about 1.6 eV, with 2 holes between them for every 22 atoms.", "The crystal comes out as a metal with its U, which suits insulators: a U favours moments, and an order of charges or orbitals that would open a gap can be missed."]}, "run_times": {"relaxation_and_ground_state": ["The learned potential PET-OMat, first guess at the structure, which DFT may not use (11 atoms): 9 s on 4 vCPUs (Intel Xeon).", "r²SCAN+U single point, 6 runs (spin-polarised): from 67 s (11 atoms, 60 k-points) to 9.2 min (22 atoms, 18 k-points, light settings) on 4 vCPUs, summing to 17 min.", "r²SCAN+U single point, 22 runs (spin-polarised, light settings): from 13 s (11 atoms, 120 k-points) to 8.2 min (22 atoms, 60 k-points) on 16 vCPUs, summing to 37 min.", "r²SCAN+U search for the lowest filling of the orbitals, 3 runs (spin-polarised, light settings): from 1.9 min (11 atoms, 18 k-points) to 7.5 min (22 atoms, 8 k-points) on 4 vCPUs (Intel Xeon), summing to 13 min.", "r²SCAN+U relaxation, 7 runs (spin-polarised): from 2.9 min (11 atoms, 250 k-points, 4 steps) to 9.3 min (22 atoms, 312 k-points, 2 steps) on 16 vCPUs, summing to 41 min.", "r²SCAN+U relaxation (22 atoms, 120 k-points, spin-polarised, 15 steps): 35 min on 32 vCPUs (Intel Xeon).", "r²SCAN+U single point, with its SCF unconverged, 2 runs (22 atoms, 60 k-points, spin-polarised, light settings): 2.5 to 3.0 min each on 16 vCPUs (Intel Xeon).", "r²SCAN+U relaxation, with its SCF unconverged (22 atoms, 120 k-points, spin-polarised): 4.9 min on 16 vCPUs (Intel Xeon).", "r²SCAN+U single point with band energies (22 atoms, 312 k-points, bands at 352 k-points, spin-polarised): 6.8 min on 16 vCPUs (Intel Xeon).", "r²SCAN+U single point with density of states (22 atoms, 56 k-points, 448-point k-mesh for the density of states, spin-polarised): 2.1 min on 16 vCPUs (Intel Xeon).", "r²SCAN+U+SOC single point with density of states (22 atoms, 56 k-points, 448-point k-mesh for the density of states): 21 min on 32 vCPUs (Intel Xeon).", "Together these used 58 vCPU-hours."]}}